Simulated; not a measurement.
{"film": "amorphous In–Ga–Zn oxide (In:Ga:Zn = 3:1:2)", "defect": "one H in an oxygen vacancy", "series": "Single H atoms in oxygen vacancies in amorphous In–Ga–Zn oxide (In:Ga:Zn = 3:1:2), from site to site", "method": "Plane-wave PAW DFT in our DFT code, at the one k-point (¼, ¼, ¼) and at the film's own fixed lattice. r²SCAN found the structures, with the middle of a smooth cutoff at 330 eV in the searches and then at 540 eV. HSE06, DD-PBE0 and HISS are single points at those structures, at 510 eV. DD-PBE0 has 1/ε∞ = 0.26 of exact exchange, by the film's calculated ε∞, and HISS is a double range-separated hybrid. An even number of electrons was relaxed without spin, and then tested for a lower magnetic state in r²SCAN, but in the hybrids only at saddles with a narrow gap. \"HSE06, relaxed\" is no single point, but has each structure converged again in HSE06. At each charge DFT relaxed starting structures about the site, and for a full shell that stayed there a learned potential proposed more. The lowest form at the site was taken, which needn't be the lowest in the cell. Where hops were searched, it then settled, step by step, into any lower minimum that it reaches with its electrons kept, either over less than 0.2 eV or, if that minimum is no hop away, by a way no higher than its lowest hop. Values are for the settled form unless they say otherwise. Only forms with the H on metal were searched, and a hydroxyl beside trapped electrons may lie lower. Further electrons count as the defect's if a metal within 4.2 Å of the H has a good share of them, so their trap may be a new bond beside it. Some starts at −1 moved metals or an O by 1 to 3 Å to make room for one, and how fast such a form arises is unknown. The learned potential followed up only the first round of those starts, and only where that gave a new or lower form. A formation energy has the Fermi level at the conduction edge, counts O from ½O₂ and H from ½H₂ at rest, and has Kumagai and Oba's correction for a charge's images. A level (q/q′) is the Fermi level at which those charges tie. Levels are counted from the same method's conduction edge in the perfect cell, with its atoms at rest, so a negative one is in the gap and a positive one in the band. That edge is at Γ, from a 2×2×2 mesh. Electrons that spread over more than a quarter of the atoms are the band's, and give no value. Atoms' shares and charges, lengths and harmonic wavenumbers are r²SCAN's. A free energy adds the ideal gas and three modes for each atom that comes or goes, and no other change in the film's vibrations or edges. To see whether the glass itself had relaxed, each full shell's form was undone, with any missing O put back in the best of up to 25 holes. A form one hop away wasn't, and may include such a gain. It's the end of one of the lowest few hops, and others may end lower. In, Ga and Zn count as bonded to O within 2.65, 2.35 and 2.5 Å, and to H within 2.45, 2.2 and 2.25. A bond to O is broken or made if it passes that by 0.15 Å on both sides. Coordinates are in Å from the O, the vacant site, the H or the middle of two H.", "film's_making": "The film is modelled by 7 cubic, periodic and stoichiometric cells of 168 atoms, with no surface and no hydrogen of their own. A learned potential cooled each from a melt, at 10 K/ps from 1,900 to 700 K, at no pressure. 1 more of this film's cells was dropped for beginning to crystallise. r²SCAN relaxed the cells to zero pressure, though a cube keeps a shear stress of about 1 GPa, and aged them: it put a vacancy (neutral, and +2) or a proton at each O, or a hydride beside each metal atom, relaxed, undid that and relaxed again, and kept any form that was over 0.04 eV lower with no O–O or metal–metal bond. A wider search can still find lower ones. A sputtered or ALD film isn't made so, and its structure may differ.", "known_errors": "At 34 sites r²SCAN's search was repeated with twice the effort and another seed. Of their 60 forms, 49 kept their energy within 0.05 eV. Seven came out lower, by up to 0.4 eV (about 30% of r²SCAN's gap), and four higher, by up to 0.75. Forms in five compositions were relaxed again in cells eight times as large, in r²SCAN at the lower cutoff and with no new search. Some bare vacancies then gave their electrons to the band, and fell by 0.4 to 1.5 eV (30% of r²SCAN's gap or more), so the small cell can hold forms that a film wouldn't. They were all three neutral ones whose filled level lay within 0.3 eV of the conduction edge, three of 13 from there to 0.7, and seven of nine at +1 within 0.6, but none of 13 deeper forms. With electrons kept at the defect, 39 levels moved by 0.05 eV (root mean square; 4% of that gap), and 81 formation energies by 0.06, but 20 others, in which more than five atoms move over 0.5 Å, by 0.18 (15%). At the same structures, 16 r²SCAN levels differed in VASP by 0.04 eV, and 40 formation energies by 0.07 (root mean squares; 3 and 5% of the gap). From each method's conduction edge, 29 levels lay on average 0.57 eV higher in r²SCAN than in the RPA with G₀W₀'s edge, and 0.40 higher in HSE06 (19 and 14% of G₀W₀'s gap). DD-PBE0's and HISS's differed from the RPA's by 2 and 5% of it (root mean squares), though their gaps are 17% wider. Those tests were made before starts that rearrange the film were added at −1. With about twice the starts, that form's energy then stayed within 0.05 eV at 11 of 16 sites, fell at two, by up to 0.7 eV (about half of r²SCAN's gap), and rose at three, by up to 0.5. In cells eight times as large, 20 forms with two electrons trapped beside one H were relaxed again too. Five of the nine whose filled level lay over r²SCAN's conduction edge or within 0.3 eV of it gave them to the band, but none of 11 deeper ones. With their electrons kept, their levels moved by 0.05 eV (root mean square; 3% of r²SCAN's gap). ", "lab_check": "We found no measured thermodynamic level or formation energy of this defect in an amorphous film, so those and their trends with composition are unchecked. In crystalline ZnO, r²SCAN makes H on an O site a shallow donor, as is observed. Five of hydrogen's harmonic wavenumbers in crystalline ZnO and In₂O₃ were 5.3% from measured ones in r²SCAN (root mean square, with the stretches' anharmonicity taken out), which just misses our bar of 5%. This defect's two were 8% low and 5% high. HSE06's gap of amorphous InGaZnO₄ is 21% under measured ones, and DD-PBE0's and HISS's are 8 to 9% over.", "cell": {"atoms": "In36 Ga12 Zn24 O96", "side_Å": 12.97, "film's_density_g/cm³": 6.19}, "site": "cell 1, site 120 (In2Zn2), an O that was chosen at random, apart from its cell's others", "that_O_in_the_perfect_film": {"its_metals_(and_how_many_O_each_has)": "Zn at 1.96 Å (4 O), Zn at 2.05 Å (4 O), In at 2.11 Å (5 O), In at 2.31 Å (6 O)", "Bader_charge_e": -1.3, "electron's_potential_energy_over_the_mean_at_O_eV": 0.18, "atoms_within_3.5_Å_xyz": "O 0.00 0.00 0.00; Zn -0.41 -1.54 1.15; Zn -1.87 0.07 -0.83; In 1.55 0.64 -1.29; In -0.51 2.03 0.99; O -2.43 1.17 0.64; O 1.20 2.55 -0.18; O 0.67 -0.75 -2.69; O -1.82 -1.73 -1.44; O 0.18 1.11 2.70; In -0.05 -2.73 -1.55; O 0.84 -1.43 2.70; O 2.87 0.66 1.39; Ga 1.78 0.18 2.79; O -2.05 -1.41 2.25; O -1.90 1.45 -2.39; O -0.24 -3.44 0.50"}, "cell's_gap_eV": {"r²SCAN": 0.98, "HSE06": 2.08, "DD-PBE0": 2.86, "HISS": 2.97, "HSE06, relaxed": 2.13}, "calculated_static_permittivity_in_the_correction": 13.9, "charges": [{"charge": "+1", "starting_structures": "28", "hydrogen_is": "H on metal", "hydrogen": [{"nearest_O_Å": 2.678, "its_metals": "Zn at 1.80 Å (5 O), In at 1.90 Å (4 O)", "Bader_charge_e": -0.45}], "from_the_chosen_site_Å": 0.64, "film's_change": {"furthest_move": "O by 0.94 Å", "move_over_0.5_Å": "1 O and 2 Zn", "bonds_broken": "2 In–O and 1 Zn–O", "bonds_made": "4 Zn–O"}, "atoms_within_3.5_Å_xyz": "H 0.00 0.00 0.00; Zn -1.16 -0.94 1.00; In 1.05 0.95 -1.27; O 0.12 -0.44 -2.64; O -2.38 0.86 0.91; O -2.22 -1.34 -0.96; O 0.24 -0.97 2.58; In -0.52 -2.43 -1.44; O 0.59 2.83 -0.16; In -1.11 2.52 1.06; O 2.44 1.02 1.40; Ga 1.31 0.55 2.78; O 2.93 0.09 -1.10; Zn -2.97 0.45 -0.90; O -0.12 1.71 2.66; O -0.72 -3.10 0.59", "H's_wavenumbers_cm⁻¹": [1409, 743, 584], "formation_energy_eV": {"r²SCAN": 2.62, "HSE06": 2.64, "DD-PBE0": 3.0, "HISS": 3.33, "HSE06, relaxed": 2.67}, "of_which_the_images'_correction_in_r²SCAN_eV": 0.08, "to_add_for_a_free_energy_eV": {"for its H, against 0.05 bar of H₂": {"100 °C": 0.28}, "note": "Those two gases can't be in equilibrium together. In H₂, water sets a far lower potential for O, which wasn't calculated."}}, {"charge": "0", "starting_structures": "6, of which 4 gave electrons to the conduction band", "hydrogen_is": "H on metal", "hydrogen": [{"nearest_O_Å": 2.731, "its_metals": "Zn at 1.70 Å (3 O), Zn at 1.83 Å (3 O)", "Bader_charge_e": -0.48}], "trapped_electrons": {"of_the_highest_filled_level": "In with 4 O has 22% (and gains 0.40 e), Zn with 3 O has 15% (and gains 0.18 e)", "closest_of_those_metals": "In–Zn at 2.98 Å, against 3.24 in the perfect film"}, "from_the_chosen_site_Å": 0.47, "film's_change": {"furthest_move": "O by 1.55 Å", "move_over_0.5_Å": "2 O and 1 Zn", "bonds_broken": "1 In–O and 2 Zn–O", "bonds_made": "1 In–O and 2 Zn–O"}, "trapped_electrons'_Kohn–Sham_level_eV": {"r²SCAN": -0.17, "HSE06": -0.71, "DD-PBE0": -1.43, "HISS": -1.24, "HSE06, relaxed": -0.77}, "formation_energy_eV": {"r²SCAN": 4.95, "HSE06": 4.83, "DD-PBE0": 4.86, "HISS": 5.21, "HSE06, relaxed": 4.82}}, {"charge": "−1", "starting_structures": "112, of which 95 gave electrons to the conduction band, 5 trapped their charge elsewhere in the film and 2 went to another place or bonding", "hydrogen_is": "H on metal", "hydrogen": [{"nearest_O_Å": 2.643, "its_metals": "Zn at 1.79 Å (4 O), In at 2.05 Å (5 O)", "Bader_charge_e": -0.5}], "trapped_electrons": {"of_the_highest_filled_level": "Zn with 3 O has 14% (and gains 0.45 e), Zn with 4 O has 7% (and gains 0.17 e), Zn with 3 O has 7% (and gains 0.24 e)", "closest_of_those_metals": "Zn–Zn at 2.45 Å, against 2.85 in the perfect film"}, "from_the_chosen_site_Å": 0.44, "film's_change": {"furthest_move": "O by 1.14 Å", "move_over_0.5_Å": "2 O", "bonds_broken": "1 Zn–O", "bonds_made": "1 In–O and 1 Zn–O"}, "atoms_within_3.5_Å_xyz": "H 0.00 0.00 0.00; Zn -0.90 -1.23 0.93; In 0.92 1.05 -1.50; O -2.02 -1.42 -0.94; Zn -2.47 0.48 -1.18; In -0.90 2.45 0.98; O 0.43 -1.16 2.53; O 0.16 -0.55 -2.77; O -0.19 1.37 2.58; O 0.82 2.81 -0.17; In -0.34 -2.48 -1.59; O -2.65 1.40 0.51; O 2.56 0.94 1.39; Ga 1.40 0.43 2.70; O 2.87 0.13 -1.19; O -1.22 1.99 -2.10; O -0.51 -3.24 0.45; O -2.44 -1.15 2.15", "H's_wavenumbers_cm⁻¹": [1172, 816, 596], "trapped_electrons'_Kohn–Sham_level_eV": {"r²SCAN": 0.49, "HSE06": 0.23, "DD-PBE0": -0.39, "HISS": 0.04, "HSE06, relaxed": -0.2}, "formation_energy_eV": {"r²SCAN": 4.89, "HSE06": 4.84, "DD-PBE0": 4.59, "HISS": 5.23, "HSE06, relaxed": 4.72}, "of_which_the_images'_correction_in_r²SCAN_eV": 0.08, "to_add_for_a_free_energy_eV": {"for its H, against 0.05 bar of H₂": {"100 °C": 0.27}, "note": "Those two gases can't be in equilibrium together. In H₂, water sets a far lower potential for O, which wasn't calculated."}}], "level_(+1/−1)_from_the_conduction_edge_eV": {"r²SCAN": 1.14, "HSE06": 1.1, "DD-PBE0": 0.8, "HISS": 0.95, "HSE06, relaxed": 1.02}, "stable_charge_at_the_conduction_edge,_before_any_hop": {"r²SCAN": "+1", "HSE06": "+1", "DD-PBE0": "+1", "HISS": "+1", "HSE06, relaxed": "+1"}, "those_methods_agree_on_it": true, "formation_energy_of_this_site's_vacancy_with_no_H,_before_any_settling_elsewhere,_by_charge_eV": {"+2": {"r²SCAN": 2.61, "HSE06": 2.76, "DD-PBE0": 3.48, "HISS": 3.9, "HSE06, relaxed": 2.81}, "0": {"r²SCAN": 3.62, "HSE06": 3.36, "DD-PBE0": 3.41, "HISS": 3.85, "HSE06, relaxed": 3.34}}, "energy_of_filling_it_from_H₂,_for_each_H,_with_electrons_at_the_conduction_edge_eV": {"from charge 0 to +1": {"r²SCAN": -1.0, "HSE06": -0.72, "DD-PBE0": -0.41, "HISS": -0.52, "HSE06, relaxed": -0.67}, "from charge +2 to +1": {"r²SCAN": 0.01, "HSE06": -0.12, "DD-PBE0": -0.48, "HISS": -0.57, "HSE06, relaxed": -0.13}}, "notes": ["At charge 0, in r²SCAN, the highest filled level lies over the conduction edge or within 0.6 eV of it, so in a larger cell the band may take its electrons.", "At charge 0, the program warns of unconfirmed_state in HSE06, DD-PBE0, HISS and relaxed HSE06.", "At charge −1, in r²SCAN, HSE06, HISS and relaxed HSE06, the highest filled level lies over the conduction edge or within 0.3 eV of it, so in a larger cell the band may take its electrons.", "At charge −1, a start whose charge was trapped further off, and so doesn't count as this defect's, lay 0.2 eV lower in the search."], "note_on_the_runs": "A run of rough relaxations has up to four, with the time of all and the steps of the longest.", "run_times": ["rough r²SCAN relaxations of a search, in our DFT code, 27 runs (168 atoms): 77 to 655 s each on 8 vCPUs (AMD EPYC).", "relaxations with a learned potential, and not DFT (168 atoms): 3 s on one shared H100.", "rough r²SCAN relaxations of a search, in our DFT code, 33 runs (168 atoms): 185 to 1,846 s each on 4 vCPUs (AMD EPYC, AMD EPYC 9755, Intel Xeon).", "r²SCAN relaxation and single point, in our DFT code, 3 runs (168 atoms): 277 to 882 s each on 8 vCPUs (AMD EPYC, AMD EPYC 9755).", "single points in HSE06, DD-PBE0, HISS, with the search for lower states, in our DFT code, 2 runs (168 atoms): 37 to 42 s each on one H200.", "HSE06 relaxation and single point, in our DFT code, 2 runs (168 atoms): 23 to 27 s each on one H200.", "r²SCAN force constants by finite differences, in our DFT code, 3 runs (168 atoms): 234 to 369 s each on 8 vCPUs (AMD EPYC, AMD EPYC 9755).", "single points in HSE06, DD-PBE0, HISS, with the search for lower states, in our DFT code, 2 runs (168 atoms): 44 to 182 s each on one H100.", "HSE06 relaxation and single point, in our DFT code, 2 runs (168 atoms): 24 to 97 s each on one H100.", "the molecule O₂ in each method, in our DFT code (2 atoms): 46 s on one H200.", "the molecule H₂ in each method, in our DFT code (2 atoms): 46 s on one H200.", "rough r²SCAN relaxations of a search, in our DFT code (168 atoms): 13 s on one H200.", "r²SCAN relaxation and single point, in our DFT code (168 atoms): 13 s on one H200.", "single points in r²SCAN, HSE06, DD-PBE0, HISS, with the search for lower states, in our DFT code (168 atoms): 118 s on one H200.", "single points in HSE06, with the search for lower states, in our DFT code (168 atoms): 37 s on one H200."]}